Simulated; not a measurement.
{"step": "CH2* → CH* + H*", "face": "θ-CuAl₂(001)", "about": "Part of a network of reactions for the thermal atomic layer deposition of CuAl2 on itself. The slab was cut from the crystal at rev-vdW-DF2's lattice (a = 6.044, c = 4.870 Å), and is 7.1 Å thick, with its lowest 55% of atoms held and Al outermost. In rev-vdW-DF2 it had the lowest surface energy of 29 endings of 9 low-index faces that aren't polar, each in its smallest cell, at chemical potentials midway between those of the film's equilibria with its two neighbouring solids. In rev-vdW-DF2's tests of this slab with Cl, CO and an adatom, a finer k-mesh than the energies' moved an energy of adsorption by up to 0.07 eV (5.8%), a wider cell (where the site was the same) by 0.02 eV (1.8%), and more held layers by 0.10 eV (8.0%), where the percentages are of those energies' mean size. The film is taken to be this form of the crystal, though it may grow in another, or be amorphous.", "method": "Plane-wave PAW DFT in our DFT code. rev-vdW-DF2 made the structures and vibrations, from starts that learned potentials proposed, and r²SCAN+rVV10, optB88-vdW and RPBE are single points on those structures. optB88-vdW is close kin to rev-vdW-DF2, so their agreement shows little, and RPBE has no dispersion, so it binds large fragments too weakly. A star marks what is adsorbed. Each fragment is alone in its cell on a clean face, where a film that grows is crowded and rough. Energies are electronic, with no zero-point energy unless they say so. The slab is Al64Cu24, with its lowest 48 atoms held, in a cell of 1.46 nm² by 22.5 Å, with a dipole correction. Its k-mesh is 3×3 for structures and 3×3 for energies, which are extrapolated from a Gaussian smearing of 0.2 eV. Each energy had a search for lower electronic states. rev-vdW-DF2's also tested for a magnet, and the other methods have spin only where it found one. Wavenumbers are with the slab held still, so by the reduced mass the stretch of a bond to one of its atoms is too low, by up to about half where that atom is much the lighter. Reactants and products are each at their lowest found, and apart, from runs that aren't among those timed here. Atoms count as bonded within 1.22 times the sum of their covalent radii plus 0.1 Å, and hollows of different stacking aren't told apart.", "search": "The learned potential PET-MAD began 18 scans and 40 guesses with the bonds half made, and refined the lowest, which it also tried at 24 other places. Another learned potential climbed from 32 copies of the lowest tops. DFT tried 2 of the lowest paths, and a lower one may exist. Moves between sites and conformers are taken to be faster than the step. One calculator jumped between all these structures, which is the likely cause of any warning on its trajectory's energy.", "known_errors": ["Against 15 barriers of small molecules on Ru, Rh, Ir and NiAl, derived from measurements (three are those of functionals that match molecular beams, one of them RPBE), the mean absolute error was 0.41 eV (46% of the mean size) in rev-vdW-DF2, 0.50 (55%) in r²SCAN+rVV10, 0.35 (39%) in optB88-vdW and 0.16 (18%) in RPBE. On average rev-vdW-DF2 put the 7 from the gas 0.56 eV (77%) too low, the 5 splittings on the surface 0.29 eV (31%) too low and the 3 recombinations 0.28 eV (22%) too high. In rev-vdW-DF2, 29 differences between them of over 0.2 eV (0.87 on average) were 58% off, and 86% had the right sign. So rev-vdW-DF2 missed our pass mark (0.2 eV and 25%, with differences under 50% off and 85% right in sign). RPBE met it. Trends between faces are barely tested. No measured case had a halogen, a precursor or a large ligand, or was on Mo or a silicide.", "A random 162 steps were searched again on PET-MAD alone, about three times as hard and from another seed. In rev-vdW-DF2 its top was over 0.1 eV lower (about 14% of a typical barrier) in 24, and that much higher in 11. Only 10 of the lower ones were converged saddles that lead to the products, and those were at most 0.5 eV lower.", "As a test of the program alone, VASP made r²SCAN+rVV10 single points on the same structures for 1099 steps of smaller fragments without spin. Its barriers differed from our DFT code's by a mean 0.004 eV (0.6% of their mean size), and by at most 0.03."], "outcome": "The top is a saddle that was converged on DFT's forces, with a negative curvature along its mode. DFT relaxations from its two sides gave the structures before and after it. Those could stop at 0.05 eV/Å, so either may be a shelf and no true minimum.", "top_above_the_reactants_eV": {"rev-vdW-DF2": 1.38, "r²SCAN+rVV10": 1.6, "optB88-vdW": 1.38, "RPBE": 1.42, "range": "0.22 eV, 15% of their mean size (0.22 eV without RPBE)"}, "reaction_energy_eV": {"rev-vdW-DF2": 0.39, "r²SCAN+rVV10": 0.57, "optB88-vdW": 0.3, "RPBE": 0.38, "range": "0.27 eV, 66% of their mean size (0.27 eV without RPBE)", "signs": "agree"}, "rates": {"about": "By transition-state theory, at kT/h over the highest in free energy of the top and the two sides, with no tunnelling, diffusion or count of equivalent paths. Where two fragments meet, a constant is per site, and is to be multiplied by both coverages. The adsorbate's atoms vibrate harmonically on a rigid slab, with imaginary modes and those under 50 cm⁻¹ raised to that, which understates the entropy of what is loosely bound.", "°C": [200, 300, 400], "forward": {"rev-vdW-DF2_zero_point_change_to_the_top_eV": -0.19, "rev-vdW-DF2_prefactor_over_the_top_at_300_°C_per_s": "9.9e+12", "log10_rate_constant_per_s": {"rev-vdW-DF2": [0.3, 2.6, 4.2], "r²SCAN+rVV10": [-2.0, 0.7, 2.6], "optB88-vdW": [0.3, 2.6, 4.2], "RPBE": [-0.2, 2.2, 3.9], "range": [2.3, 1.9, 1.6], "range_without_RPBE": [2.3, 1.9, 1.6]}}, "backward": {"rev-vdW-DF2_zero_point_change_to_the_top_eV": -0.07, "rev-vdW-DF2_prefactor_over_the_top_at_300_°C_per_s": "1.0e+13", "log10_rate_constant_per_s": {"rev-vdW-DF2": [3.2, 5.0, 6.2], "r²SCAN+rVV10": [2.7, 4.6, 5.9], "optB88-vdW": [2.2, 4.2, 5.5], "RPBE": [2.6, 4.5, 5.8], "range": [1.0, 0.8, 0.7], "range_without_RPBE": [1.0, 0.8, 0.7]}}}, "in_rev-vdW-DF2": {"apart": {"CH2*": "C to 2 Al", "CH*": "C to 3 Al", "H*": "H to 1 Al"}, "along_the_path": {"before": {"eV_against_the_top_on_the_structures_mesh": -1.39, "parting_C1–H3_Å": 1.1, "bonded": "C to 2 Al"}, "top": {"eV_against_the_top_on_the_structures_mesh": 0.0, "parting_C1–H3_Å": 1.6, "bonded": "C to 3 Al; H to 1 Al"}, "after": {"eV_against_the_top_on_the_structures_mesh": -0.94, "parting_C1–H3_Å": 3.07, "bonded": "C to 3 Al; H to 1 Al"}}, "at_the_top": {"bonds_to_the_slab_Å": {"C1–Al(s)": [1.99, 1.99, 2.25], "H3–Al(s)": [1.86]}, "own_bonds_Å": {"C1–H2": 1.1}, "bader_charge_e": -2.12, "bader_charges_e": {"C1": -1.79, "H2": 0.05, "H3": -0.39}, "work_function_eV": {"clean": 4.06, "with_it": 4.06}, "largest_move_of_a_slab_atom_Å": 0.65, "wavenumbers_cm-1": "1234i 249 489 501 515 648 710 1060 3015", "structure_Å": "C1 0.00 0.00 1.27; H2 0.03 0.06 2.36; H3 -1.15 -1.12 1.29; Al(s) 0.88 -1.37 0.13; Al(s) 1.44 1.46 0.35; Al(s) -1.35 0.85 0.09; Al(s) -2.25 -2.22 0.27"}}, "doubts": ["Some of these results are doubtful; see the notes after them."], "notes_on_the_results": {"doubts": ["The top moves distant atoms of the slab by up to 0.42 Å, so its energy may include a change of the face itself."]}, "run_times": ["a search for a fragment's poses with the learned potential PET-MAD (91 atoms): 94 s on 16 vCPUs (AMD EPYC).", "a search for a step's saddles with the learned potential PET-MAD (91 atoms): 604 s on 16 vCPUs (AMD EPYC).", "rev-vdW-DF2 search for a saddle and its ends in our DFT code, with the learned potential PET-MAD choosing the steps (91 atoms): 836 s on 16 vCPUs (AMD EPYC).", "rev-vdW-DF2 relaxation of a slab in our DFT code (88 atoms): 45 s on 16 vCPUs (AMD EPYC).", "rev-vdW-DF2 single point on a slab in our DFT code, with a search for lower electronic states, 3 runs (88 to 91 atoms): 23 to 261 s each on 16 vCPUs (AMD EPYC).", "r²SCAN+rVV10 single point on a slab in our DFT code, with a search for lower electronic states, 2 runs (88 to 91 atoms): 96 to 163 s each on 16 vCPUs (AMD EPYC).", "optB88-vdW single point on a slab in our DFT code, with a search for lower electronic states, 2 runs (88 to 91 atoms): 29 to 65 s each on 16 vCPUs (AMD EPYC).", "RPBE single point on a slab in our DFT code, with a search for lower electronic states, 2 runs (88 to 91 atoms): 28 to 30 s each on 16 vCPUs (AMD EPYC).", "searches for saddles and their ends with a learned potential, and not DFT (91 atoms): 28 s on one shared H100.", "rev-vdW-DF2 force constants of an adsorbate by finite differences in our DFT code (91 atoms): 479 s on 16 vCPUs (AMD EPYC)."]}